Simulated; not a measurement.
{"formula": "Y10Bi3Sb3", "space_group": "P-62m", "property": "plasma frequency and Fermi velocity", "method": {"name": "r²SCAN+rVV10", "program": "The DFT code and BoltzTraP2 26.3.1", "known_error": "In our tests on 28 metals, its plasma frequencies missed the measured ones by 13% in the median and were mostly too high, most of all in the magnets Fe and FeSn, at 1.7 and 2.6 times the measured."}, "notes": ["BoltzTraP2 interpolated the bands from 1785 irreducible k-points. The sums over the Fermi surface are at 300 K, without spin–orbit coupling. The plasma frequency is Drude's, unscreened. All electrons are taken to have one mean free path λ, which isn't calculated. Correlations that make electrons heavier are left out.", "These are the figures of the magnetic order that is given, and can change much with that order."], "caution": "The crystal's structure or ground state is in some doubt; see the notes after the results.", "values": {"plasma_frequency_eV": 2.38, "rms_fermi_velocity_1e5_m_per_s": 3.16, "resistivity_times_mean_free_path_1e-16_ohm_m2": 30.8, "lowest_plasma_frequency_eV": 1.98, "highest_plasma_frequency_eV": 3.03, "resistivity_times_mean_free_path_along_best_axis_1e-16_ohm_m2": 20.7, "resistivity_times_mean_free_path_along_worst_axis_1e-16_ohm_m2": 40.8, "spin_polarisation_of_current_percent": 33}, "structure": {"cell": {"a": 9.037, "c": 6.338}, "sites": [["Y", "3f", 0.2468, 0, 0], ["Y", "3g", 0.7521, 0, 0.5], ["Y", "4h", "1/3", "2/3", 0.2539], ["Bi", "3f", 0.6112, 0, 0], ["Sb", "3g", 0.3863, 0, 0.5]], "relaxed_in": "r²SCAN+rVV10", "starting_structure": "a calculated one from the Alexandria database"}, "ground_state": {"method": "r²SCAN+rVV10", "program": "dft", "energy_above_hull_meV_per_atom": 3, "magnetic_order": "ferromagnetic", "kind_of_order_is_decided_in_this_method": false}, "notes_on_the_results": {"notes": ["The plasma frequency is 1.98 eV in the ab plane and 3.03 along c, with a root mean square of 2.38.", "The resistivity times λ is 40.8 × 10⁻¹⁶ Ω m² in the ab plane and 20.7 along c, with a harmonic mean of 30.8.", "The mean plasma frequency is 1.94 eV for the majority spin and 1.38 eV for the minority spin, which add in squares. In these sums the two spins have 0.26 and 0.35 states per eV and atom, with root-mean-square velocities of 3.91 and 2.43 × 10⁵ m/s. With one relaxation time, the current's spin polarisation is 33%, in favour of the majority spin.", "The remaining notes are on the crystal's structure and ground state.", "The magnetic order is undecided, since the lowest states are too close to rank with confidence. DFT often gives a metal weak moments that the real one lacks, so this one's may not be real."]}, "run_times": {"this_property": ["r²SCAN+rVV10 single point with band energies, 13 runs (16 atoms, 288 k-points, spin-polarised): from 59 s (bands at 25 k-points) to 3.5 min (bands at 660 k-points) on 16 vCPUs (AMD EPYC), summing to 34 min.", "BoltzTraP2, band interpolation and Boltzmann transport, 6 runs (16 atoms, 15 bands): from 3 s (112 irreducible k-points) to 45 s (1,785 irreducible k-points) on 4 vCPUs (AMD EPYC), summing to 69 s.", "Together these used 9.1 vCPU-hours."]}}